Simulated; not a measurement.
{"formula": "CaYCuTeSe2", "space_group": "Cmcm", "property": "point defect", "of": {"defect": "Se on Te's site"}, "method": {"name": "HSE06 supercell at one k-point, with the atoms held where r²SCAN+rVV10 left them after a search in PBEsol, and corrected for its size", "program": "VASP 6.6.1, with our DFT code for the band gap and the permittivities, and pydefect 0.10.1 for the correction"}, "notes": ["Charges from +2 to −2 were calculated, in a supercell of 60 atoms whose images lie 11.1 Å apart. There, at one mean-value k-point, away from Γ, VASP relaxed 15 defect structures with PBEsol, and then, with r²SCAN+rVV10, the best at each charge that the defect held. A relaxation stops, often at its first step in the second functional, once it is predicted to gain under 4 meV more in the first or 8 meV in the second, and that gain is counted. One that runs out of steps may have up to 50 meV left. The size correction (after Kumagai and Oba) uses a static permittivity of 13.1 to 17.3 by axis.", "An electron that might trap itself beside it wasn't sought. Only the nearest neighbours are listed, so longer bonds may be left out.", "The remaining notes are on the crystal's structure and ground state.", "r²SCAN+rVV10 puts Cu's and Ag's filled d levels too high, so such a compound's gap is typically 0.6 to 1.1 eV too narrow, and can close."], "values": {"host_band_gap_eV": 1.47, "stable_charges": [0], "transition_levels": []}, "structure": {"cell": {"a": 4.034, "b": 13.549, "c": 11.07}, "sites": [["Ca", "4c", 0, 0.2187, 0.25], ["Y", "4a", 0, 0, 0], ["Cu", "4c", 0, 0.5242, 0.25], ["Te", "4c", 0, 0.9013, 0.25], ["Se", "8f", 0, 0.3648, 0.5766]], "relaxed_in": "r²SCAN+rVV10", "starting_structure": "a calculated one from the Open Quantum Materials Database"}, "ground_state": {"method": "r²SCAN+rVV10", "program": "our DFT code", "energy_above_hull_meV_per_atom": 41, "magnetic_order": "none"}, "notes_on_the_results": {"notes": ["VASP then ran HSE06 on one of the defect's structures and on the perfect cell, with the atoms held. Those are the states that were stable in r²SCAN or might become so, and the hybrid hasn't tested any other charge. The valence-band top is the perfect cell's highest level, moved by r²SCAN's step from its k-point to the true top, and the gap of 1.5 eV is HSE06's by our DFT code. These values leave out spin–orbit coupling, which narrows the ground state's gap by 0.07 eV.", "The defect is neutral at every Fermi level, with no level found in the gap. No positive state was found to be stable in the gap. No negative state was found to be stable in the gap.", "Counting from the valence-band top, the study from r²SCAN+rVV10's energies, in the same gap, has no level in the gap.", "At a charge of 0, it has 2 Cu at 2.47 Å, 2 Y at 2.94 Å and 2 Ca at 3.12 Å, where Te had 2 Cu at 2.62 Å, 2 Y at 3.07 Å and 2 Ca at 3.19 Å."], "on_the_method": {"known_error": "This sort of defect wasn't checked systematically, but donors' levels deeper than 0.1 eV were 0.3 eV from measured ones on average, and anion vacancies' 0.5 eV."}}, "run_times": {"this_property": ["Our DFT code, r²SCAN single point, 2 runs (12 atoms): 12 s (40 k-points) and 36 s (144 k-points) on 4 vCPUs (AMD EPYC).", "Our DFT code, r²SCAN single point with band energies, 2 runs (12 atoms, 40 k-points): 16 s (bands at 4 k-points) and 27 s (bands at 52 k-points) on 4 vCPUs (AMD EPYC).", "Our DFT code, HSE06 single point with band energies (12 atoms, 81 k-points, bands at 1 k-point): 2.6 min on 16 vCPUs (AMD EPYC).", "Our DFT code, r²SCAN single point with band energies (12 atoms, 96 k-points, bands at 4 k-points): 21 s on 4 vCPUs (Intel Xeon).", "Our DFT code, r²SCAN DFPT Γ-point phonons, permittivity and Born charges with their ground state (12 atoms, 96 k-points, further k-points of its own for the field's response): 2.7 min on 16 vCPUs (Intel Xeon).", "pydefect, finite-size charge corrections, 12 runs: 2 s each on 4 vCPUs (AMD EPYC), summing to 24 s.", "Its runs, timed or not, include those on the perfect crystal, and the semilocal search for the defect's structures."]}}